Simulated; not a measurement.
{"formula": "Cr2NiRh", "space_group": "Pmmn", "property": "magnetic ground state among collinear orders", "method": {"name": "r²SCAN", "program": "dft", "known_error": "On metals of V to Ni other than oxides and halides in our tests, it told rightly whether a magnet has a net moment or is an antiferromagnet in 82 of 96, made strong magnets' net moments 14% too large on average, and gave moments to 13 of 22 that have no magnetic order. Its competing phases and elements may have used any of our builds. Put on one zero, their energies agreed within 0.13 meV per atom in nine of ten, but about one magnetic run in fifty ended in another state."}, "notes": ["The moments are spins alone, and a site's is that within a sphere whose radius is about 0.4 of its atom's shortest bond.", "r²SCAN puts the magnetic metals Cr, Fe and Co too low in energy beside many of their compounds, so one that has been made can seem unstable, most of all where that element is among its competing phases.", "Plain r²SCAN's moments in the antiferromagnetic metals that we tested were about right where the measured ones are large, but 1 to 2 μB too high where those are about 2 μB or less. Plain r²SCAN also gives moments, small or large, to many metals that have no magnetic order.", "r²SCAN's large moments on Cr made several metals' volumes over 5% too large in our tests."], "caution": "Some of these results are doubtful; see the notes after them.", "structure": {"origin_choice": 2, "cell": {"a": 4.208, "b": 5.223, "c": 4.609}, "sites": [["Cr", "4e", 0.25, 0.0006, 0.1713], ["Ni", "2a", 0.25, 0.25, 0.6715], ["Rh", "2b", 0.25, 0.75, 0.6605]], "relaxed_in": "r²SCAN", "starting_structure": "a calculated one from the Alexandria database"}, "values": {"magnetic_order": "antiferromagnetic", "kind_of_order_is_decided_in_this_method": true, "net_moment_μB_per_formula_unit": 0.0, "site_moments_μB": {"Cr": [2.72, -2.72]}, "list_of_orders": [{"order": "the ground state's order (spins opposed in all of the Cr–Cr pairs at 2.62 Å, none at 3.69 Å and all at 4.52 Å)", "energy_meV_per_magnetic_atom": -503}, {"order": "spins opposed in all of the Cr–Cr pairs at 2.62 Å, all at 3.69 Å and none at 4.52 Å", "energy_meV_per_magnetic_atom": -373}, {"order": "spins opposed in half of the Cr–Cr pairs at 2.62 Å, none at 3.69 Å and all at 4.52 Å", "energy_meV_per_magnetic_atom": -310}, {"order": "spins opposed in half of the Cr–Cr pairs at 2.62 Å, all at 3.69 Å and all at 4.52 Å", "energy_meV_per_magnetic_atom": -283}, {"order": "parallel spins", "energy_meV_per_magnetic_atom": 0}]}, "ground_state": {"method": "r²SCAN", "program": "dft", "energy_above_hull_meV_per_atom": 16}, "notes_on_the_results": {"notes": ["By their coarse meshes of k-points, the list's energies can be several meV off.", "Spins are opposed in all of the Cr–Cr pairs at 2.62 Å and in none at 3.69 Å.", "This is the lowest state found from 30 collinear starts. The list's distances and energies, per Cr, are from rougher runs with fewer k-points, on one structure close to the final one. With the two compared states relaxed and with the full k-points, this state lies 251 meV per Cr below parallel spins. The list leaves out further states, from −224 up."]}}